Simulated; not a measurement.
{"formula": "CrAsSe3", "space_group": "Pnma", "property": "band gap and magnetic moments under pressure", "method": {"name": "r²SCAN+rVV10, from cells of slightly less and more volume with the shape and atoms relaxed, at 0 K", "program": "dft", "known_error": "In our tests of r²SCAN on nine mostly stiff crystals without moments, the gap's dE/d ln V was on average 1.0 eV from the measured one and its dE/dP 7 meV per GPa, though a soft crystal's error per GPa can be many times that, and those tests say nothing of a magnet's slopes."}, "notes": ["Its molecules, chains or layers are only weakly bound to one another, so the modulus, and any slope per GPa, is rough.", "The remaining notes are on the crystal's structure and ground state.", "Without a U, the gap in r²SCAN+rVV10 of a compound with moments on an open d shell can be several times too narrow.", "r²SCAN+rVV10 can choose the wrong magnetic order, or give one to a crystal that really has none."], "structure": {"cell": {"a": 9.336, "b": 3.676, "c": 13.117}, "sites": [["Cr", "4c", 0.1547, 0.25, 0.0419], ["As", "4c", 0.0491, 0.25, 0.6464], ["Se", "4c", -0.0019, 0.25, 0.8883], ["Se", "4c", 0.1705, 0.25, 0.4797], ["Se", "4c", 0.293, 0.25, 0.2089]], "relaxed_in": "r²SCAN+rVV10", "starting_structure": "a calculated one from the Alexandria database"}, "values": {"gap_slope_with_pressure_meV_per_GPa": 42.0, "gap_slope_with_log_volume_eV": -1.28, "least_direct_gap_slope_with_log_volume_eV": -1.28, "log_moment_slope_with_log_volume": 0.18, "hydrostatic_bulk_modulus_GPa": 30.5}, "ground_state": {"method": "r²SCAN+rVV10", "program": "dft", "energy_above_hull_meV_per_atom": 0, "band_gap_eV": 0.58, "magnetic_order": "ferromagnetic"}, "notes_on_the_results": {"notes": ["With 2% less and more volume (steps of 0.02 in ln V), and the shape and atoms relaxed, in the same magnetic order, the pressure changes by +0.67 and −0.55 GPa, which is a bulk modulus of 30.5 GPa. Each 1% of volume changes a by 0.28%, b by 0.08% and c by 0.64%.", "The r²SCAN+rVV10 gap changes by +27 meV when squeezed and by −24 meV when stretched, so dE/d ln V is −1.28 eV and dE/dP is 42.0 meV per GPa.", "The gap stays direct, so the least direct gap has nearly the same slope.", "The integral of the spin density's size, which is 0.73 μB per atom, changes by −0.37% when squeezed and by +0.36% when stretched, so d ln m/d ln V is 0.18. The net moment doesn't change."]}, "run_times": {"this_property": ["r²SCAN+rVV10 relaxation in a fixed cell, 6 runs (20 atoms, 84 k-points, spin-polarised): from 33 s (1 step) to 2.1 min (5 steps) on 16 vCPUs, summing to 6.9 min.", "r²SCAN+rVV10 single point with band energies, 3 runs (20 atoms, 84 k-points, spin-polarised): from 34 s to 45 s (both of those: bands at 28 k-points) on 16 vCPUs (Intel Xeon), summing to 1.9 min.", "Together these used 2.4 vCPU-hours."]}}